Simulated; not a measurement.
{"formula": "BaLaAuTeSe2", "space_group": "Cmcm", "property": "Mössbauer parameters", "of": {"nucleus": "197Au"}, "method": {"name": "r²SCAN+rVV10", "program": "dft", "known_error": "Those of linear gold(I) were 11 to 38% too small, and those of square-planar gold(III) up to 1.9 mm/s off, most of all where the measured one is near zero."}, "notes": ["Spin–orbit coupling is left out, which can move the gradients at and beside Au and Te. In our tests it moved some heavy elements' by next to nothing, and Bi's in Bi₂Se₃ by over half.", "The remaining notes are on the crystal's structure and ground state.", "The gap in r²SCAN+rVV10 is typically 20 to 30% too narrow, by our tests."], "values": {"sites": {"Au": {"isomer_shift_mm_per_s": null, "quadrupole_splitting_mm_per_s": 0.65, "Vzz_1e21_V_per_m2": 5.61, "asymmetry": 0.77, "Vzz_axis": "along a"}}}, "structure": {"cell": {"a": 4.371, "b": 14.642, "c": 11.563}, "sites": [["Ba", "4c", 0, 0.2272, 0.25], ["La", "4a", 0, 0, 0], ["Au", "4c", 0, 0.5272, 0.25], ["Te", "4c", 0, 0.9084, 0.25], ["Se", "8f", 0, 0.3656, 0.5664]], "relaxed_in": "r²SCAN+rVV10", "starting_structure": "a calculated one from the Open Quantum Materials Database"}, "ground_state": {"method": "r²SCAN+rVV10", "program": "dft", "energy_above_hull_meV_per_atom": 62, "magnetic_order": "none"}, "notes_on_the_results": {"notes": ["The parameters are for atoms at rest. Velocities are for the γ ray of 77.3 keV. The splitting has the sign of eQVzz, for the ground level's tabulated quadrupole moment Q of +547 mb (Stone, IAEA, INDC(NDS)-0833, 2021).", "At Au the isomer shift comes out as −0.72 mm/s.", "By Löwdin's projections in the DFT code, Au's d orbitals hold 9.73 electrons, and dxy + dx²−y² − (dxz + dyz)/2 − dz² is −0.01, with z along the axis of Vzz. These counts move charge from anions to cations, so they compare only between sites with like neighbours, and to about 0.03 electron. A positive imbalance makes Vzz more positive, but uneven p orbitals, which aren't counted, often outweigh it.", "The isomer shift is against a source in Pt, from the density at the nucleus by a straight line that is fitted to the measured shifts of 12 sites. It misses those by nearly a fifth of their range, so the shift isn't given as a value."]}, "run_times": {"this_property": ["r²SCAN+rVV10 single point with electric field gradients (12 atoms, 120 k-points): 81 s on 4 vCPUs (Intel Xeon).", "r²SCAN+rVV10 single point (12 atoms, 120 k-points): 47 s on 4 vCPUs (AMD EPYC).", "Together these used 8.5 vCPU-minutes."]}}